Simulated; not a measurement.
{"defect": "a dangling bond on Si, backed by two Si and one O", "passivant": "O", "place": "0.5 Å into the Si from interface 1, the upper (001) face of Si under HfO₂", "stack": "HfO₂ on Si(001)", "series": ["one dangling bond's passivants (at H113, a dangling bond on Si, backed by two Si and one O) in a stack of HfO₂ on Si(001), by the passivant", "O on the dangling bonds in a stack of HfO₂ on Si(001)"], "model": "The clean cell has 237 atoms and is 10.9 × 10.9 Å in the plane. It repeats 17 Å of Si and 14 Å of amorphous HfO₂, with no vacuum. The cell is a periodic stack of 17 Å of Si(001), at its own r²SCAN lattice in the plane, and 14 Å of amorphous HfO₂, of about 10.0 g/cm³. The channel's two faces have 24 Si–O and 4 Si–H bonds, and 2 Si–Si between their own atoms. The film has just enough oxygen to close every shell. The learned potentials NEP89 and PET-MAD melted the film and cooled it over about 160 ps, with restraints that kept the faces' chosen bonds, the layers and a small dipole, and kept it from crystallising. It was chosen from several such quenches for a clean gap and a weak field in the channel, in r²SCAN. r²SCAN made and undid 24 defects in it, to let it settle, and relaxed its atoms and its period. A real interface has many local structures, and this is only one model.", "method": "Plane-wave PAW DFT in our DFT code, with waves that fade out about a cutoff of 510 eV and end at 561, the one k-point (¼, ¼, ¼) and 0.01 eV of Gaussian smearing. The meta-GGA r²SCAN and the screened hybrid HSE06 each relaxed all the atoms, at a fixed lattice. The learned potential PET-MAD, which knows no charge, relaxed 10 starts of the bare defect and 42 with the passivant, and proposed their forms. Rough neutral single points, and then the relaxed states' orbitals, suggested which charges could be stable with the Fermi level between about -1.6 and 2.7 eV on HSE06's scale below. No charge past ±4 was tried, nor past ±2 in a cell that differs from the clean one only by an O atom or an added H. r²SCAN relaxed the likeliest forms, and any that were built by rule, with the charge +1, 0 or −1 when bare and 0 or −1 with the passivant. In each charge that the passivated one held, it also relaxed any new form among the lowest two that another learned potential found from those forms and 32 or more distortions. For the passivated defect that search had two rounds, whose starts and forms are counted together, repeats included. The second had more and other distortions, and handed up to twice as many forms to r²SCAN. HSE06 relaxed the lowest of them, and further starts. Each charge's lowest state was then solved again with a free spin and a search for lower electronic states. A charge counts only if it stays at the defect, and its periodic images are removed by this study's own solution of Komsa and Pasquarello's model for layered dielectrics. The single points are only of the charges that HSE06 holds. So small a cell can't show a shallow level. A layer's band edges are calculated apart, in the same functional on a k-mesh, and lined up by the potential at its inner atoms. They are the bulk material's, and lack a thin layer's confinement, though a monolayer's are those of the lone sheet. A crystal's have r²SCAN's shift from spin–orbit coupling, which nothing else has, and a glass's lie in the tails of its bands. No energy has vibrations or temperature.", "known_errors": "Against 10 measured activation energies of H₂'s reaction with dangling bonds and of the H's loss, with zero-point terms, HSE06 was 0.35 eV off on average (16% of their size). That missed our marks, but beat predicting no change between like cases. The others' mean misses were: HISS 0.36 eV (17%), r²SCAN 0.39 eV (18%). At the Si and Ge of a channel, its barriers counted from H₂ in the gas were on average 0.33 eV too low (21%), and its energies to free an H atom 0.48 eV too high (18%). Some of the measured barriers count from H₂ dissolved in the oxide, which could move that first error by 0.1 eV (6%) either way. Those are all in Si, SiGe, SiC or SiO₂, and no other material's, passivant's or step's energy was checked. r²SCAN's anharmonic X–H stretches were on average 2.6% from 12 measured ones, some of them on free surfaces. That failed our check, as it did no better between like cases than predicting no change. Against 10 measured levels of dangling bonds at Si and SiC under SiO₂, HSE06 was 0.58 eV off on average (28% of the gap). That failed our check, as it did no better between like cases than predicting no change. On Si its +1/0 levels were on average 0.31 eV too low (28%), and its 0/−1 levels 0.13 eV too high (12%). On SiC those of a C adatom over a second-layer C, which may not be the measured centre, were 2.01 eV too high (62%). Against 46 measured levels of main-group defects in bulk crystals, placed in the middle of such stacks' channels, HSE06 gave a value for 43, and was 0.13 eV off on average (7% of the gap). That missed our marks, but beat predicting no change between like cases. Against 24 measured levels of transition metals placed likewise, HSE06 was 0.18 eV off on average (13% of the gap). That passed our check. Against 9 measured levels in insulators, which are less surely assigned, HSE06 gave a value for 7, and was 0.54 eV off on average (8% of the insulator's calculated gap), mostly too low. That missed our marks, but beat predicting no change between like cases. Against 36 measured valence offsets at insulators, HSE06 was 0.73 eV off on average (36% of their size), mostly too low. That missed our marks, but beat predicting no change between like cases. HSE06's isotropic hyperfine couplings were a median of 22% from 9 measured ones. That missed our marks, but beat predicting no change between like cases. This stack's HSE06 barrier for holes from Si into amorphous HfO₂, as a mean over its interfaces, is 0.20 eV (8%) under the median of 6 laboratories' measurements, which span 0.6 eV. This stack's HSE06 barrier for electrons from the valence edge of Si into amorphous HfO₂, as a mean over its interfaces, is 0.07 eV (2%) under one laboratory's measurement. A 4×4 k-mesh moved r²SCAN's formation energies of seven defects by up to 0.03 eV (about 1%) in a stack on Si that is 12 Å wide, and a Si vacancy's by 0.18 eV (about 5%) in one of 11 Å. The search for forms had one round unless the method says two, and it can miss a lower one, above all in a glass. After one round, a harder search put some charge over 0.1 eV lower in r²SCAN in 18 of 70 random defects, by 0.55 eV on average (19% of those formation energies) and up to 1.3. After two, a third round did so in 8 of 50 others, by 0.47 eV on average (23% of those formation energies) and up to 1.0. A state with fewer than two unpaired electrons had our DFT code's light search for lower electronic states, and its standard one lowered none of 180 such states. In 139 defects, VASP's r²SCAN levels on the same structures differed by 0.02 eV on average (0.8% of the first layer's HSE06 gap). In 73 cases drawn at random, a wider search from another seed found a passivated form over 0.1 eV lower in r²SCAN for 21, by up to 3.44 eV (74% of its binding energy). In 69 cases, VASP's r²SCAN binding energy on the same structures differed by 0.03 eV on average (0.5%).", "notes": ["The stack was built round an H atom at this site, so a larger passivant may have less room than one that was there as the insulator grew.", "In each charge the search preferred forms in which the passivant stays as a cap on that atom. One with other bonds can be lower.", "In HSE06 the passivant isn't only a cap, as it also bonds to other atoms: in charge −1, Hf146. Such a charge's energies aren't those of one bond.", "With the passivant: None of the other charges that were tried gave HSE06 a deep level in that range. This cell can't show a shallow level.", "With the passivant: The defect may have further levels in its own layer's wider gap, since a charge whose orbital lies in the bands of Si can't be kept on it here."], "conventions": "Edges, levels and orbitals count from each functional's own valence edge of Si, where that layer comes nearest to the bare defect. A built-in field makes that edge vary with depth, which moves any energy that changes the charge. A binding energy is what it takes to remove the passivant, and a reaction energy is negative where passivation gives energy off. An energy at an edge or at mid-gap has the Fermi level there in Si, and each defect in its lowest held charge. Atoms keep their numbers in the clean stack, added ones follow those, and z runs across the layers. Each near atom is at its periodic image nearest the defect, so a bond may cross the cell's edge. An IAO charge is an atom's charge in our DFT code's intrinsic atomic orbitals.", "band_edges_eV": {"HSE06": {"Si": {"valence": 0.0, "conduction": 1.13}, "amorphous HfO₂": {"valence": -2.18, "conduction": 3.38}}, "HISS": {"Si": {"valence": 0.0, "conduction": 1.41}, "amorphous HfO₂": {"valence": -2.5, "conduction": 3.86}}, "TASK": {"Si": {"valence": 0.0, "conduction": 1.0}, "amorphous HfO₂": {"valence": -1.91, "conduction": 3.41}}, "r²SCAN": {"Si": {"valence": 0.0, "conduction": 0.76}, "amorphous HfO₂": {"valence": -1.67, "conduction": 2.78}}, "G₀W₀ from HSE06, in the bulk crystal, on HSE06's scale, with no like correction to the defect's levels": {"known_error": "G₀W₀'s edges aren't shown to be better than the hybrids'. It has no vertex terms or vibrations, its gap of Si is 1.41 eV, or 26% over the 1.12 measured at room temperature, and a start from r²SCAN made seven crystals' gaps 6 to 15% narrower.", "Si": {"valence": -0.55, "conduction": 0.86}}}, "binding_energy_eV": {"against a free O atom": {"with both in charge −1": {"HSE06": 6.74, "HISS": 6.88, "r²SCAN": 7.07}, "at the valence edge": {"HSE06": 5.42, "HISS": 5.1, "r²SCAN": 6.29}, "at mid-gap": {"HSE06": 6.28, "HISS": 6.22, "r²SCAN": 6.67}, "at the conduction edge": {"HSE06": 6.74, "HISS": 6.88, "r²SCAN": 7.04}}}, "reaction_energy_at_mid-gap_eV": {"exchanging atoms with O₂ molecules": {"HSE06": -3.56, "HISS": -3.69, "r²SCAN": -3.84}, "from H₂O, giving off H₂": {"HSE06": -0.95, "HISS": -0.93, "r²SCAN": -1.35}}, "effect on the gap of Si": {"bare, it has a deep level in the gap; with the passivant, it has the charge −1 across the gap, as a fixed charge or an ionised acceptor": ["HSE06", "HISS"], "bare, it is neutral across the gap; with the passivant, it has the charge −1 across the gap, as a fixed charge or an ionised acceptor": ["r²SCAN"]}, "lowest_held_charges_as_the_Fermi_level_rises_through_that_gap": {"bare": {"HSE06": ["+1", "0", "−1"], "HISS": ["+1", "0", "−1"], "TASK": ["0", "−1"], "r²SCAN": ["0"]}, "passivated": {"HSE06": ["−1"], "HISS": ["−1"], "r²SCAN": ["−1"]}}, "charge_transition_levels_eV": {"bare": {"+1/0": {"HSE06": 0.29, "HISS": 0.42, "TASK": -0.03, "r²SCAN": 0.0}, "0/−1": {"HSE06": 1.03, "HISS": 1.36, "TASK": 0.91, "r²SCAN": 0.78}}, "passivated": "No deep level was found."}, "agreement_of_the_functionals": {"spread_of_the_binding_energy_at_mid-gap": "0.45 eV, or 7% of HSE06's binding energy", "all_give_the_reaction_with_the_elements_one_sign": true, "all_give_one_effect_on_the_gap": false}, "bare_at_mid-gap_in_HSE06": [{"charge": "0", "net_spin_moment_mu_B": 1, "atoms": [{"atom": "Si102", "bonds_angstrom": {"O107": 1.667, "Si94": 2.357, "Si93": 2.361}, "bond_angles_degrees": [107.6, 109.0, 112.9], "iao_charge": 0.51, "iao_charge_in_the_clean_stack": 0.67}], "largest_move_of_a_host_atom_angstrom": {"within 5 Å": 0.02, "beyond": 0.01}, "hirshfeld_spins": {"Si102": 0.56}, "hyperfine_couplings_MHz": [{"atom": "Si102", "isotope": "Si-29", "isotropic": -468.7, "principal_values": [-597.8, -406.0, -402.2]}, {"atom": "Si93", "isotope": "Si-29", "isotropic": -34.2, "principal_values": [-49.1, -27.6, -26.0]}, {"atom": "O107", "isotope": "O-17", "isotropic": -32.9, "principal_values": [-46.6, -26.4, -25.7]}, {"atom": "Si94", "isotope": "Si-29", "isotropic": -24.9, "principal_values": [-36.7, -20.0, -18.1]}], "localised_orbitals": [{"eV": -0.14, "spin": "up", "filling": 1.0, "share_on_the_near_atoms": 0.47, "largest_shares": {"Si102": 0.21, "Si93": 0.06, "Si85": 0.04, "Si74": 0.04}}, {"eV": 1.49, "spin": "down", "filling": 0.0, "share_on_the_near_atoms": 0.46, "largest_shares": {"Si102": 0.21, "Si94": 0.04, "Si93": 0.04, "Si85": 0.03}}], "included_correction_for_periodic_images_eV": 0.0}], "passivated_in_HSE06": [{"charge": "−1", "net_spin_moment_mu_B": 0, "atoms": [{"atom": "O238", "bonds_angstrom": {"Si102": 1.595, "Hf146": 2.323}, "bond_angles_degrees": [173.2], "iao_charge": -0.93}, {"atom": "Si102", "bonds_angstrom": {"O238": 1.595, "O107": 1.711, "Si93": 2.357, "Si94": 2.411}, "bond_angles_degrees": [100.0, 103.4, 106.2, 107.3, 115.4, 122.9], "iao_charge": 1.1, "iao_charge_in_the_clean_stack": 0.67}, {"atom": "O123", "bonds_angstrom": {"Si5": 1.63, "Hf169": 2.041}, "bond_angles_degrees": [140.4], "iao_charge": -0.86, "iao_charge_in_the_clean_stack": -0.88}, {"atom": "Hf211", "bonds_angstrom": {"O184": 1.986, "O181": 1.988, "O175": 2.044, "O131": 2.049, "O202": 2.08}, "iao_charge": 1.53, "iao_charge_in_the_clean_stack": 1.56}], "new_bonds_angstrom": {"Si102–O238": 1.59, "Hf146–O238": 2.32}, "broken_bonds_angstrom": {"O123–Hf211": 3.13}, "largest_move_of_a_host_atom_angstrom": {"within 5 Å": 0.49, "beyond": 0.42}, "included_correction_for_periodic_images_eV": 0.03, "near_atoms_angstrom": {"Si102": [-0.37, -0.44, -0.55], "O238": [0.37, 0.44, 0.55], "O107": [-1.44, -1.72, -0.14], "Si93": [-1.58, 1.07, -1.9], "Si94": [1.06, -1.58, -2.12], "Hf146": [1.68, 1.57, 2.1], "O139": [-0.14, -2.25, 2.4], "O199": [0.24, 0.64, 3.28], "O227": [2.38, -0.35, 2.37], "O177": [-2.26, -0.11, 2.51], "O108": [2.38, -2.63, 0.51], "Hf163": [-1.4, 1.81, 2.94], "O110": [2.73, 2.45, 0.66], "O195": [0.29, 3.01, 2.3], "Si103": [-3.07, 2.21, -0.43], "O114": [-2.49, 2.74, 1.01], "Si101": [-2.52, -2.87, -0.69], "Hf185": [0.96, -1.12, 3.88], "Si85": [-2.88, -0.26, -3.37], "O131": [-3.78, -2.8, 10.41], "O184": [-5.17, -4.59, 9.18], "O175": [4.07, -2.93, 11.0], "Hf169": [-2.61, -1.95, 11.72], "Hf211": [-5.17, -4.14, 11.11], "O202": [4.29, -5.62, 11.4], "O181": [-3.77, -5.3, 11.92], "O123": [-3.47, -2.79, 13.37], "Si5": [-3.05, -3.62, 14.71]}}], "charges_tried_and_not_held_with_the_passivant": {"HSE06": {"0": "a hole lay in the stack's own filled states, wholly or in part"}, "r²SCAN": {"0": "a hole lay in the stack's own filled states, wholly or in part"}}, "run_times": ["r²SCAN relaxation in our DFT code, 14 runs (236 to 237 atoms): 110 to 706 s each on 16 vCPUs (AMD EPYC, Intel Xeon).", "search of the defect's forms with the learned potential PET-MAD, 3 runs (236 to 237 atoms): 177 to 315 s each on 16 vCPUs (AMD EPYC, Intel Xeon).", "r²SCAN single point with a search for lower states in our DFT code, 5 runs (236 to 237 atoms): 206 to 605 s each on 16 vCPUs (AMD EPYC, Intel Xeon).", "r²SCAN rough single points on the proposed forms in our DFT code, 3 runs (236 to 237 atoms): 78 to 287 s each on 16 vCPUs (AMD EPYC, Intel Xeon).", "HSE06 relaxation in our DFT code, 2 runs (237 atoms): 712 to 981 s each on 16 vCPUs (AMD EPYC, Intel Xeon).", "HSE06 single point with a search for lower states in our DFT code, 5 runs (236 to 237 atoms): 973 to 1,289 s each on 32 vCPUs (AMD EPYC).", "HSE06 relaxation in our DFT code, 3 runs (236 atoms): 26 to 41 s each on one H200.", "HISS single point with a search for lower states in our DFT code, 2 runs (236 atoms): 80 to 81 s each on one H100.", "HISS single point with a search for lower states in our DFT code, 2 runs (237 atoms): 1,365 to 2,026 s each on 32 vCPUs (AMD EPYC).", "HISS single point with a search for lower states in our DFT code (236 atoms): 82 s on one H200.", "TASK single point with a search for lower states in our DFT code, 4 runs (236 to 237 atoms): 240 to 639 s each on 16 vCPUs (AMD EPYC).", "relaxations with a learned potential, and not DFT, 2 runs (237 atoms): 5 to 10 s each on one shared H100.", "HSE06 relaxation in our DFT code (237 atoms): 1,768 s on 32 vCPUs (Intel Xeon)."]}